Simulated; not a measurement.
{"formula": "Mg2GaCr3S8", "space_group": "R-3m", "property": "lattice thermal conductivity", "of": {"temperature_K": 300}, "method": {"name": "the phonons' Boltzmann equation with three-phonon, four-phonon and isotope scattering but none by spins, and wave-like tunnelling between branches, on forces from r²SCAN", "program": "The DFT code, phono3py 4.13 and FourPhonon 1.3, with our own scripts for the force constants", "known_error": "In our test of r²SCAN near 300 K on 44 crystals that are bonded in three dimensions, it lay typically 13% above single crystals' measured values and 50% above polycrystals', and one in ten was off by a factor of 2. None of those was a metal or a magnet, or held hydrogen."}, "notes": ["The conductivity is a mean over directions, for the perfect lattice as it is at 0 K, whether or not that survives to this temperature.", "The force constants were fitted to the forces in 46 randomly displaced supercells, with Born charges found by perturbation theory with PBEsol+U, on the crystal as relaxed in that, with a U of 2.8 eV on Cr.", "The forces are those of the antiferromagnetic state that was calculated, at 0 K. Heat that the spins carry is left out, and so is their scattering of phonons. That scattering would lower the lattice's part, above all where the spins are disordered. In our test at 300 K, MnF₂, MnO and MnTe, and NiO and Fe₂O₃ with a U, came out at 0.7 to 1.4 times their measured conductivities, but Cr₂O₃ at 3.4 times.", "The strongest bonds set the cubic forces' share, which says little of a loosely held atom.", "The carriers' medians are weighted by the heat that each mode carries, and that of the free path needn't be the product of the other two. These medians follow whichever modes still carry the heat, so more scattering can raise them.", "Branches are counted from the lowest at each wavevector.", "The phonons' mesh has 729 wavevectors, and a listed mode's share of the heat is that of all its equivalent wavevectors together. The modes nearest Γ also stand for the longer waves that the mesh misses, so their shares, and those of the lowest frequencies, depend on the mesh.", "Tunnelling between branches is in the conductivity, and is left out of the shares of the heat and of the medians.", "The crystal is taken as perfectly ordered, and any mixing of its elements on one kind of site, as in a solid solution, would usually lower the conductivity, and greatly if their masses differ widely.", "An element's sites are numbered in the order in which the structure lists them.", "The heat capacity and the diffusivity too are the vibrations' alone.", "Wavevectors q are in the reciprocal axes of the conventional cell.", "The remaining notes are on the crystal's structure and ground state.", "r²SCAN can choose the wrong magnetic order, or give one to a crystal that really has none."], "caution": "The crystal's structure or ground state is in some doubt; see the notes after the results.", "values": {"conductivity_W_per_m_K": 11, "conductivity_by_axis_W_per_m_K": {"a": 11, "b": 11, "c": 10}, "isotopically_pure_conductivity_W_per_m_K": 11, "conductivity_in_100_nm_grains_W_per_m_K": 5.0, "conductivity_by_axis_within_one_100_nm_grain_W_per_m_K": {"a": 5.1, "b": 5.1, "c": 4.8}, "frequency_below_which_heat_is_carried_in_100_nm_grains_cm-1": {"50%": 75, "90%": 229}, "percent_of_heat_by_the_lowest_three_branches_in_100_nm_grains": 67, "lattice_thermal_diffusivity_mm2_per_s": 5.6, "isochoric_heat_capacity_MJ_per_m3_K": 1.92, "heat_carriers": {"median_free_path_nm": 130, "median_speed_km_per_s": 3.4, "median_lifetime_ps": 33, "percent_of_heat_capacity_that_carries_half_the_heat": 0.51}, "frequency_below_which_heat_is_carried_cm-1": {"50%": 52, "90%": 153}, "percent_of_heat_by_frequency_cm-1": {"0 to 25": 11, "25 to 50": 36, "50 to 75": 26, "75 to 100": 10, "100 to 125": 3, "125 to 150": 3, "150 to 175": 3, "175 to 200": 2, "200 to 225": 1, "over 225": 5}, "percent_of_heat_by_branch": {"1": 23, "2": 35, "3": 26, "4": 1, "5": 2, "6": 1, "7 to 42": 12}, "modes_that_carry_the_most_heat": [{"branch": 3, "at": "q = (1/9, 0, 0)", "equivalent_wavevectors": 6, "frequency_cm-1": 39, "speed_km_per_s": 6.5, "lifetime_ps": 100, "percent_of_heat": 9.0}, {"branch": 2, "at": "q = (1/9, 0, 0)", "equivalent_wavevectors": 6, "frequency_cm-1": 21, "speed_km_per_s": 3.6, "lifetime_ps": 220, "percent_of_heat": 5.8}, {"branch": 2, "at": "q = (1/9, 0, 1/3)", "equivalent_wavevectors": 6, "frequency_cm-1": 33, "speed_km_per_s": 3.8, "lifetime_ps": 130, "percent_of_heat": 3.7}, {"branch": 1, "at": "q = (0, 1/9, 1/3)", "equivalent_wavevectors": 6, "frequency_cm-1": 32, "speed_km_per_s": 3.9, "lifetime_ps": 120, "percent_of_heat": 3.5}, {"branch": 2, "at": "q = (0, 1/9, 1/3)", "equivalent_wavevectors": 6, "frequency_cm-1": 32, "speed_km_per_s": 3.6, "lifetime_ps": 110, "percent_of_heat": 2.8}, {"branch": 3, "at": "q = (1/9, 0, 1/3)", "equivalent_wavevectors": 6, "frequency_cm-1": 56, "speed_km_per_s": 6.2, "lifetime_ps": 38, "percent_of_heat": 2.8}, {"branch": 1, "at": "q = (1/9, 0, 0)", "equivalent_wavevectors": 6, "frequency_cm-1": 18, "speed_km_per_s": 3.2, "lifetime_ps": 130, "percent_of_heat": 2.8}, {"branch": 3, "at": "q = (0, 0, 1/3)", "equivalent_wavevectors": 2, "frequency_cm-1": 43, "speed_km_per_s": 6.7, "lifetime_ps": 69, "percent_of_heat": 2.6}], "heat_capacity_weighted_anharmonic_linewidth_percent_of_frequency": 0.87, "cubic_forces_at_classical_thermal_displacements_percent_of_harmonic": 17, "four_phonon_percent_of_heat_carrying_phonons_scattering": 5, "tunnelling_percent_of_conductivity": 3}, "structure": {"cell": {"a": 7.217, "c": 17.694}, "sites": [["Mg", "6c", 0, 0, 0.3756], ["Ga", "3a", 0, 0, 0], ["Cr", "9d", 0.5, 0, 0.5], ["S", "6c", 0, 0, 0.2378], ["S", "18h", 0.151, 0.849, 0.0887]], "relaxed_in": "r²SCAN", "starting_structure": "a calculated one from the Materials Project"}, "ground_state": {"method": "r²SCAN", "program": "dft", "energy_above_hull_meV_per_atom": 28, "magnetic_order": "antiferromagnetic"}, "notes_on_the_results": {"notes": ["The conductivity would be 5% higher without four-phonon scattering, and unchanged in the relaxation-time approximation.", "Our own correction for the longest sound waves, which phono3py's mesh samples poorly, gives 15% of the conductivity.", "The grains' walls are taken to scatter every phonon. The conductivity in grains includes 0.26 W/(m K) of tunnelling, which was calculated again with the walls' scattering added to the modes' widths. The values by axis within one grain include tunnelling.", "By the fitted force constants, the lowest optical mode at Γ is 105 cm⁻¹, moving the atoms mostly perpendicular to c, with 56% of its kinetic energy on Ga, 22% on S (11% on S1 and 11% on S2) and 21% on Cr; and the lowest mode of the waves that double the cell, at q = (0, 0, 3/2), is 65 cm⁻¹, moving the atoms mostly perpendicular to c, with 51% of its kinetic energy on S (33% on S2 and 18% on S1) and 43% on Cr. A mode can be low because its atoms are heavy, so these shares needn't show which atom is held most loosely.", "A separate calculation of its harmonic spectrum, by frozen waves, found no imaginary mode at its own wavevectors.", "The remaining notes are on the crystal's structure and ground state.", "Without a U, the gap in r²SCAN of a compound with moments on an open d shell can be several times too narrow."]}, "run_times": {"this_property": ["Drawing of randomly displaced supercells: 2 s on 4 vCPUs (AMD EPYC).", "r²SCAN single point, 50 runs (spin-polarised): from 34 s (84 atoms, 6 k-points) to 2.6 min (140 atoms, 2×2×2 k-mesh) on 16 vCPUs, summing to 55 min.", "PBEsol+U single point, 2 runs (28 atoms, spin-polarised): 22 s (25 k-points) and 42 s (108 k-points) on 4 vCPUs (Intel Xeon Platinum 8259CL).", "PBEsol+U relaxation (28 atoms, 25 k-points, spin-polarised, 5 steps): 25 s on 4 vCPUs (Intel Xeon 6975P-C).", "PBEsol+U single point with band energies (28 atoms, 108 k-points, bands at 26 k-points, spin-polarised): 18 s on 16 vCPUs (AMD EPYC).", "PBEsol+U single point with band energies (28 atoms, 108 k-points, bands at 3 k-points, spin-polarised): 29 s on 4 vCPUs (Intel Xeon 6975P-C).", "PBEsol+U DFPT permittivity and Born charges with their ground state (28 atoms, 32 k-points, further k-points of its own for the field's response, spin-polarised): 7.1 min on 4 vCPUs (Intel Xeon Platinum 8259CL).", "phono3py and FourPhonon, phonon Boltzmann transport with three-phonon scattering and randomly sampled four-phonon processes, after a fit of force constants to given forces (14 atoms, 729 three-phonon q-points): 6.6 min on 16 vCPUs (AMD EPYC).", "Together these used 17 vCPU-hours."]}}